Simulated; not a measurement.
{"title": "HF replacing Br on (*O)₃SiBr, with H₂O as the proton's relay, on α-cristobalite SiO₂(101) with 4.9 single silanols per nm²", "sort": "exchange of an end group", "process": "chemical etching, by neutral molecules or atoms in a vacuum, with no ions, light or solvent", "equation": "(*O)₃SiBr + HF(g) + H₂O(g) → (*O)₃SiF + HBr(g) + H₂O(g)", "notation": "A star marks an atom that is bound to the rest of the solid, a dot a dangling bond, and (g) one molecule or atom in the gas.", "surface": "α-cristobalite SiO₂(101) with 4.9 single silanols per nm². On the reacting Si atom, Br took the place of OH.", "molecules": ["HF, hydrogen fluoride", "H₂O, water"], "series": [{"series": "A molecule breaks one of a surface atom's bonds (the etchant: HF; the surface: α-cristobalite SiO₂(101) with 4.9 single silanols per nm²; the site: 1; the bond: to Br; the atom's end groups: Br; the atom's bonds to the solid: 3)", "what_changes": "the proton's relay", "here": "H₂O"}, {"series": "A molecule breaks one of a surface atom's bonds (the etchant: HF; the proton's relay: H₂O; the surface: α-cristobalite SiO₂(101) with 4.9 single silanols per nm²; the site: 1; the atom's bonds to the solid: 3; the kind of bond: an end group's)", "what_changes": "the atom's end groups", "here": "Br, bond to Br"}, {"series": "A molecule breaks one of a surface atom's bonds (the etchant: HF; the proton's relay: H₂O; the atom's end groups: Br; the atom's bonds to the solid: 3; the kind of bond: an end group's)", "what_changes": "the surface and its site", "here": "α-cristobalite SiO₂(101) with 4.9 single silanols per nm²; site 1; (*O)₃SiBr; bond to Br"}], "method": {"slab": "The slab was cut from the bulk crystal, with two sheets of tetrahedra. Its lowest layers are held at the bulk's places, and their cut bonds are capped with H. Its top was annealed with the learned potential PET-MAD-S 1.6, and r²SCAN+rVV10 then chose among several forms. For this record DFT relaxed all but the 40 held atoms of the slab's 111 (Si₃₂H₁₅O₆₃Br), in a periodic cell of 12.86 by 12.86 Å at 99° (1.63 nm²) that is 25 Å high. The cell's sides and the held atoms' places were set beforehand, with our DFT code, another plane-wave PAW code.", "dft": "Plane-wave PAW DFT in VASP 6.6.1, with a cutoff of 500 eV, the Γ point alone, Gaussian smearing of 0.01 eV and a dipole correction. Each gas is one molecule in a box, at the same cutoff. The PAW datasets are VASP's Br_GW, F_GW_new, H_GW, O_GW_new and Si, whose projectors are applied in real space on slabs. Structures were converged on r²SCAN+rVV10's own forces, to 0.03 eV/Å unless a doubt says otherwise, by our optimiser, in which a learned potential only chooses the next point. Each energy is then a single point from a fresh start, with its total moment held at a whole number. Where a closed shell on a slab had orbitals that polarise easily, or a narrow gap, a start with opposed moments was tried too, and a triplet if that won, if the gap was narrow or, in r²SCAN+rVV10, if one atom had filled and empty levels close together. A molecule with a small gap was tried at other total moments. Other methods began from r²SCAN+rVV10's moments, and on a slab kept an open shell's total. The lowest state is given, and that search can miss a lower one. The values in HSE06-D3(BJ), rev-vdW-DF2 and RPBE are such single points on r²SCAN+rVV10's structures, and not those methods' own minima or saddles. RPBE has no dispersion term, so can put a state that dispersion binds, as it does a large adsorbed molecule, far too high. The values on a finer k-mesh are single points on the same structures. Short launches in RPBE start each run, seed its spins, and print the charges of r²SCAN+rVV10's orbitals, which they then hold still. Their energies and forces, of which VASP can warn, aren't used. HSE06's exact exchange is on VASP's coarser grid (PRECFOCK = Fast), which by an estimate puts about 1% of such cases off by 0.02 to 0.05 eV, or over 10% of a small value.", "search": "Paths were searched with the potential PET-MAD (PET-MAD-S 1.6, learned from r²SCAN without spin), with D3(BJ) added. From 1 choice of reacting atoms it relaxed 224 poses with the bonds half made, tried to climb from 37 of them to saddles, and drove the bonds from 16 other starts, and found 20 paths, repeats included. 9 of the lowest paths were then tried in DFT. The record gives one that runs downhill from the gas if there is one, and otherwise the lowest, preferring those without side reactions. Each saddle has a negative curvature in DFT, and was followed down on both sides. A lower path, or another reaction altogether, may exist. Any barrier between the gas and the path's start wasn't searched for in DFT. Beside those counts, a second search from 40 new starts, with another learned potential, offered DFT two further paths. The lowest product was also sought by a second search, from new starts. Adsorbed forms were then sought again, by 236 relaxations on PET-MAD, this time also keeping those in which a proton passes to a base. DFT relaxed none of the new forms.", "clusters": "A value “on a cluster” is the slab's in HSE06-D3(BJ), plus the named method's less HSE06-D3(BJ)'s on H6BrFO4Si, which is cut from each structure around the reacting atoms, with H on its 3 cut bonds. A gas is its own cluster. Those runs are PySCF's, all-electron and scalar-relativistic (X2C), with density fitting and no counterpoise correction. The functionals are in x2c-TZVPPall with added diffuse functions, and the VV10 and rVV10 terms are evaluated on densities that were converged without them. CCSD(T) is on restricted Hartree–Fock orbitals in x2c-TZVPPall, with a frozen core, and without the empty natural orbitals that MP2 and HSE06 hardly fill. MP2 adds those orbitals and the step to x2c-QZVPPall with diffuse functions, without extrapolating. Whatever the cluster leaves out, such as most of a molecule's binding by dispersion, stays the hybrid's. As a test of the cut, the change from r²SCAN+rVV10 to HSE06-D3(BJ) in the reaction energy differs by 0.06 eV between cluster and slab, or 9% of that value. In six steps of deposition, ωB97M-V's values on a cluster lay a mean 0.07 eV (6%) from its values on the whole slab in our DFT code, mostly binding more, and 0.19 eV (25%) for one adsorption.", "zero_point_terms": "They are harmonic, from the vibrations of 10 atoms at and around the reacting bonds, with all the others held. DFT's are from central differences of 0.03 Å, which soften the turning of an X–H, so that a free H₂'s or HF's reads up to about 200i cm⁻¹. "}, "known_errors": ["Where 17 saddles from the same search were set against experiments, mostly for small molecules on silicon and metals, r²SCAN+rVV10's energy from the gas was off by 0.38 eV on average (70% of their mean size), and too low in 16. Against seven measured activation energies of eliminations from silanes, halodisilanes and germanes in the gas, r²SCAN+rVV10 with zero-point terms was off by 0.18 eV on average (8%), and missed our mark on the changes between like reactions (0.28 eV off, or about 100% of their mean size). On those molecules ωB97M-V (7%) and CCSD(T) (5%) met our marks. The highest step of one atom's removal didn't predict the measured activation energies of eight whole etches of Si and SiO₂, and missed our mark. Three of those, all by halogens or their atoms, had a stage for which no path to a stable product was found, and the other five were off by 0.8 eV on average (about 80%). These checks, and any counts of repeated searches, are from calculations in our DFT code, another code. The quickest 26 of 28 steps that were searched afresh in both codes had the same sort of outcome, though in one a search found only a part of the path. Their r²SCAN+rVV10 barriers and other energies differed by a mean 0.018 eV (under 2%), and by at most 0.05 eV but for two reaction energies (0.13 and 0.28 eV), whose searches probably found different products. The other 2 weren't compared.", "In a random 44 steps with a whole barrier, a harder search from another seed moved that by a mean 0.04 eV (3%), and lowered no highest saddle by over 0.05 eV, but in two it found only a barrier 0.3 or 0.5 eV (5 or 48%) higher. Of eight with a partial or stray path, it lowered one by 1.05 eV (75% of those barriers' mean). Of 11 with no barrier, it gave a saddle in one. ", "Energies are electronic ones, extrapolated to no smearing, with no zero-point, thermal or entropy terms and no spin–orbit coupling. They hold for this slab and coverage, and the slab's size wasn't varied for this case.", "A lower adsorbed form may still lie nearby. "], "doubts": ["Some of these results are doubtful; see the notes after them."], "reacting_bonds": {"mechanism_searched": "The reacting Si atom gains F, and the Br atom from which it parts gains H. The proton goes by way of H₂O, which takes it and gives up one of its own.", "site_and_mechanism": "by a relay", "bonds_to_form": ["Si81–F112", "O114–H113", "Br111–H115"], "bonds_to_break": ["F112–H113", "O114–H115", "Si81–Br111"]}, "outcome": "Two saddles were found on the path.", "values": [{"quantity": "barrier, for a part of the step", "definition": "The energy of saddle 1 less that of the adsorbed complex. It's the path's largest rise from a minimum to a later saddle. The path itself starts 0.28 eV above the latter, and no barrier between those two was calculated.", "eV": {"r²SCAN+rVV10": 1.26, "CCSD(T) on a cluster": 1.48, "HSE06-D3(BJ)": 1.46, "rev-vdW-DF2": 1.31, "RPBE": 1.62, "ωB97M-V on a cluster": 1.35, "r²SCAN+rVV10 on a finer k-mesh": 1.26}, "agreement": "The slab's 3 methods with dispersion span 0.20 eV, or 16% of r²SCAN+rVV10's value.", "zero_point_term_to_add_eV": {"r²SCAN+rVV10": 0.03}}, {"quantity": "saddle's energy from the gas, for a part of the step", "definition": "The energy of saddle 1 less that of the reactants apart. It's negative where the saddle lies below the gas's level.", "eV": {"r²SCAN+rVV10": -0.14, "CCSD(T) on a cluster": 0.29, "HSE06-D3(BJ)": 0.14, "rev-vdW-DF2": 0.0, "RPBE": 0.85, "ωB97M-V on a cluster": 0.1, "r²SCAN+rVV10 on a finer k-mesh": -0.14}, "agreement": "The slab's 3 methods with dispersion disagree on the sign, and span 0.28 eV, or 200% of r²SCAN+rVV10's value. RPBE, without dispersion, has the opposite sign to r²SCAN+rVV10. CCSD(T) on a cluster has the opposite sign to r²SCAN+rVV10. ωB97M-V on a cluster has the opposite sign to r²SCAN+rVV10.", "zero_point_term_to_add_eV": {"r²SCAN+rVV10": 0.21}}, {"quantity": "reverse barrier, for a part of the step", "definition": "The energy of saddle 1 less that of the path's end. It's the largest such rise on the way back from the path's end.", "eV": {"r²SCAN+rVV10": 1.39, "CCSD(T) on a cluster": 1.47, "HSE06-D3(BJ)": 1.41, "rev-vdW-DF2": 1.33, "RPBE": 1.57, "ωB97M-V on a cluster": 1.33, "r²SCAN+rVV10 on a finer k-mesh": 1.39}, "agreement": "The slab's 3 methods with dispersion span 0.08 eV, or 6% of r²SCAN+rVV10's value.", "zero_point_term_to_add_eV": {"r²SCAN+rVV10": 0.1}}, {"quantity": "adsorption energy", "definition": "The energy of the adsorbed complex less that of the reactants apart. It's negative where the gas binds, before it reacts. Only places near the reacting sites were searched.", "eV": {"r²SCAN+rVV10": -1.4, "CCSD(T) on a cluster": -1.2, "HSE06-D3(BJ)": -1.32, "rev-vdW-DF2": -1.31, "RPBE": -0.77, "ωB97M-V on a cluster": -1.25, "r²SCAN+rVV10 on a finer k-mesh": -1.4}, "agreement": "The slab's 3 methods with dispersion agree on the sign, and span 0.09 eV, or 6% of r²SCAN+rVV10's value. RPBE, without dispersion, has the same sign as r²SCAN+rVV10.", "zero_point_term_to_add_eV": {"r²SCAN+rVV10": 0.18}}, {"quantity": "reaction energy", "definition": "The energy of the products apart less that of the reactants apart. It's negative where the step releases energy. The surface after was relaxed from this path's end, and may not be in its lowest form.", "eV": {"r²SCAN+rVV10": -0.59, "CCSD(T) on a cluster": -0.56, "HSE06-D3(BJ)": -0.43, "rev-vdW-DF2": -0.51, "RPBE": -0.65, "ωB97M-V on a cluster": -0.52, "r²SCAN+rVV10 on a finer k-mesh": -0.59}, "agreement": "The slab's 3 methods with dispersion agree on the sign, and span 0.16 eV, or 27% of r²SCAN+rVV10's value. RPBE, without dispersion, has the same sign as r²SCAN+rVV10.", "zero_point_term_to_add_eV": {"r²SCAN+rVV10": -0.03}}, {"quantity": "reaction energy before anything leaves", "definition": "The energy of the path's end less that of the reactants apart.", "eV": {"r²SCAN+rVV10": -1.53, "CCSD(T) on a cluster": -1.18, "HSE06-D3(BJ)": -1.27, "rev-vdW-DF2": -1.33, "RPBE": -0.72, "ωB97M-V on a cluster": -1.23, "r²SCAN+rVV10 on a finer k-mesh": -1.53}, "agreement": "The slab's 3 methods with dispersion agree on the sign, and span 0.26 eV, or 17% of r²SCAN+rVV10's value. RPBE, without dispersion, has the same sign as r²SCAN+rVV10.", "zero_point_term_to_add_eV": {"r²SCAN+rVV10": 0.11}}, {"quantity": "desorption energy of what leaves", "definition": "The energy of the products apart less that of the path's end. It includes the surface's relaxation afterwards, and no barrier to it was searched for.", "eV": {"r²SCAN+rVV10": 0.93, "CCSD(T) on a cluster": 0.62, "HSE06-D3(BJ)": 0.84, "rev-vdW-DF2": 0.83, "RPBE": 0.07, "ωB97M-V on a cluster": 0.71, "r²SCAN+rVV10 on a finer k-mesh": 0.93}, "agreement": "The slab's 3 methods with dispersion agree on the sign, and span 0.10 eV, or 11% of r²SCAN+rVV10's value. RPBE, without dispersion, has the same sign as r²SCAN+rVV10.", "zero_point_term_to_add_eV": {"r²SCAN+rVV10": -0.14}}], "notes": ["Where two minima follow each other on the path, the saddle between them wasn't located. They can differ in conformation or in bonding.", "A separate search over sites and conformers found no product of this equation alone that lies more than 0.05 eV below this path's.", "No rate is given, since the barrier or the vibrations that were calculated don't support one."], "states": {"about": "All of these are r²SCAN+rVV10's, unless a key names another method. An atom's number is its place in the cell, and a bonded neighbour is any atom within about 1.3 times the sum of the covalent radii, which at a saddle can be a mere contact. Energies count from the surface before the step, with any arriving gas far away. An imaginary wavenumber is from DFT's curvature along a direction that the optimiser's model gave, so its size is roughly a lower limit. Stiff vibrations are the harmonic ones above 1300 cm⁻¹, of the atoms around the reacting bonds alone. A slab's gap and edges are those of the whole thin slab at its k-points, surface states and underside included, so they aren't the material's own. Where a molecule has no bound empty level, its LUMO is a state of its box. The dipole is the whole cell's, and is positive where its positive end is on top. Bader's charges are from VASP's smooth valence density, in basins that critic2 found, and in tests lay up to 0.23 e from those of our DFT code (about 6% of Si's, and 10% of H's). ", "in_order": [{"state": "the surface before the step", "is": "a minimum", "lengths_Å": {"Si81–Br111": 2.21}, "bonded_neighbours_Å": {"Si81": "O85 1.61, O78 1.61, O57 1.61, Br111 2.21", "Br111": "Si81 2.21"}, "bader_charges_e": {"Si81": 3.14, "Br111": -0.7}, "gap_eV": {"r²SCAN+rVV10": 6.37, "HSE06-D3(BJ)": 7.19}, "band_edges_from_the_vacuum_eV": {"r²SCAN+rVV10": {"highest_filled": -7.97, "lowest_empty": -1.59}, "HSE06-D3(BJ)": {"highest_filled": -8.63, "lowest_empty": -1.44}}, "dipole_e_Å": -0.14}, {"state": "the first arriving gas", "is": "a molecule of HF", "lengths_Å": {"F112–H113": 0.92}, "stiff_vibrations_per_cm": [4055], "bonded_neighbours_Å": {"F112": "H113 0.92", "H113": "F112 0.92"}, "bader_charges_e": {"F112": -0.77, "H113": 0.77}, "homo_lumo_gap_eV": {"r²SCAN+rVV10": 9.72, "HSE06-D3(BJ)": 10.73}}, {"state": "the second arriving gas", "is": "a molecule of H₂O", "lengths_Å": {"O114–H115": 0.96}, "stiff_vibrations_per_cm": [1629, 3778, 3882], "bonded_neighbours_Å": {"O114": "H115 0.96, H116 0.96", "H115": "O114 0.96"}, "bader_charges_e": {"O114": -1.25, "H115": 0.62}, "homo_lumo_gap_eV": {"r²SCAN+rVV10": 7.19, "HSE06-D3(BJ)": 7.95}}, {"state": "the adsorbed complex", "is": "a minimum off the path, the lowest that was found with the gas whole, which may lie at another site", "energy_eV": -1.4, "lengths_Å": {"O114–H113": 1.38, "F112–H113": 1.02, "O114–H115": 0.97, "F112–H103": 1.65, "H116–O100": 1.76}, "stiff_vibrations_per_cm": [1340, 1648, 2256, 3417, 3737], "bonded_neighbours_Å": {"O100": "H104 0.97, Si76 1.64", "H103": "O99 0.98", "F112": "H113 1.02", "H113": "F112 1.02", "O114": "H115 0.97, H116 0.98", "H115": "O114 0.97", "H116": "O114 0.98"}, "bader_charges_e": {"O100": -1.5, "H103": 0.71, "F112": -0.81, "H113": 0.75, "O114": -1.29, "H115": 0.66, "H116": 0.69, "sum over the atoms from the gas": 0.0}, "gap_eV": {"r²SCAN+rVV10": 6.43, "HSE06-D3(BJ)": 7.29}, "dipole_e_Å": -0.25}, {"state": "the path's start", "is": "a minimum", "energy_eV": -1.12, "lengths_Å": {"Si81–F112": 5.98, "O114–H113": 1.48, "Br111–H115": 4.02, "F112–H113": 0.98, "O114–H115": 0.98, "Si81–Br111": 2.2}}, {"state": "intermediate 1", "is": "a minimum", "energy_eV": -0.25, "lengths_Å": {"Si81–F112": 1.79, "O114–H113": 1.09, "Br111–H115": 4.64, "F112–H113": 1.28, "O114–H115": 0.97, "Si81–Br111": 2.4}}, {"state": "saddle 1", "is": "a saddle", "energy_eV": -0.14, "lengths_Å": {"Si81–F112": 1.65, "O114–H113": 1.02, "Br111–H115": 4.36, "F112–H113": 1.53, "O114–H115": 0.97, "Si81–Br111": 2.88}, "angles_deg": {"H113–F112–Si81": 110, "Br111–Si81–F112": 73, "F112–H113–O114": 173, "H115–O114–H113": 108, "O114–H115–Br111": 95, "Si81–Br111–H115": 59}, "stiff_vibrations_per_cm": [1664, 1702, 2589, 2906, 3711], "bonded_neighbours_Å": {"Si81": "O78 1.60, O85 1.63, O57 1.65, F112 1.65, Br111 2.88", "Br111": "Si81 2.88", "F112": "Si81 1.65", "H113": "O114 1.02", "O114": "H115 0.97, H113 1.02, H116 1.03", "H115": "O114 0.97"}, "bader_charges_e": {"Si81": 3.22, "Br111": -0.71, "F112": -0.86, "H113": 0.74, "O114": -1.33, "H115": 0.71}, "gap_eV": {"r²SCAN+rVV10": 4.21, "HSE06-D3(BJ)": 4.82}, "dipole_e_Å": -0.27}, {"state": "intermediate 2", "is": "a minimum", "energy_eV": -0.31, "lengths_Å": {"Si81–F112": 1.61, "O114–H113": 1.0, "Br111–H115": 5.34, "F112–H113": 1.72, "O114–H115": 0.97, "Si81–Br111": 3.77}}, {"state": "saddle 2", "is": "a saddle", "energy_eV": -0.2, "lengths_Å": {"Si81–F112": 1.63, "O114–H113": 1.03, "Br111–H115": 4.15, "F112–H113": 1.46, "O114–H115": 0.97, "Si81–Br111": 3.72}, "angles_deg": {"H113–F112–Si81": 111, "Br111–Si81–F112": 57, "F112–H113–O114": 169, "H115–O114–H113": 107, "O114–H115–Br111": 102, "Si81–Br111–H115": 56}, "stiff_vibrations_per_cm": [1668, 1699, 2657, 3424, 3670], "bonded_neighbours_Å": {"Si81": "O78 1.58, O57 1.60, O85 1.62, F112 1.63", "Br111": "none", "F112": "Si81 1.63", "H113": "O114 1.03", "O114": "H115 0.97, H116 0.99, H113 1.03", "H115": "O114 0.97"}, "bader_charges_e": {"Si81": 3.25, "Br111": -0.77, "F112": -0.84, "H113": 0.74, "O114": -1.27, "H115": 0.71}, "gap_eV": {"r²SCAN+rVV10": 3.33, "HSE06-D3(BJ)": 3.86}, "dipole_e_Å": -0.42}, {"state": "the path's end", "is": "a minimum", "energy_eV": -1.53, "lengths_Å": {"Si81–F112": 1.57, "O114–H113": 0.98, "Br111–H115": 1.66, "F112–H113": 2.98, "O114–H115": 1.26, "Si81–Br111": 4.13}, "stiff_vibrations_per_cm": [1324, 1627, 3534, 3588], "bonded_neighbours_Å": {"Si81": "F112 1.57, O57 1.60, O78 1.61, O85 1.63", "Br111": "H115 1.66", "F112": "Si81 1.57", "H113": "O114 0.98", "O114": "H113 0.98, H116 0.98", "H115": "Br111 1.66"}, "bader_charges_e": {"Si81": 3.25, "Br111": -0.52, "F112": -0.84, "H113": 0.67, "O114": -1.22, "H115": 0.48}, "gap_eV": {"r²SCAN+rVV10": 5.4, "HSE06-D3(BJ)": 6.19}, "dipole_e_Å": -0.56}, {"state": "the surface after the step", "is": "a minimum", "lengths_Å": {"Si81–F112": 1.58}, "bonded_neighbours_Å": {"Si81": "F112 1.58, O85 1.61, O57 1.61, O78 1.61", "F112": "Si81 1.58"}, "bader_charges_e": {"Si81": 3.26, "F112": -0.84}, "gap_eV": {"r²SCAN+rVV10": 6.67, "HSE06-D3(BJ)": 7.74}, "band_edges_from_the_vacuum_eV": {"r²SCAN+rVV10": {"highest_filled": -8.21, "lowest_empty": -1.53}, "HSE06-D3(BJ)": {"highest_filled": -9.14, "lowest_empty": -1.4}}, "dipole_e_Å": -0.07}, {"state": "the first leaving gas", "is": "a molecule of HBr", "lengths_Å": {"Br111–H115": 1.42}, "stiff_vibrations_per_cm": [2646], "bonded_neighbours_Å": {"Br111": "H115 1.42", "H115": "Br111 1.42"}, "bader_charges_e": {"Br111": -0.13, "H115": 0.13}, "homo_lumo_gap_eV": {"r²SCAN+rVV10": 6.78, "HSE06-D3(BJ)": 7.31}}, {"state": "the second leaving gas", "is": "a molecule of H₂O", "lengths_Å": {"O114–H113": 0.96}, "stiff_vibrations_per_cm": [1637, 3786, 3889], "bonded_neighbours_Å": {"H113": "O114 0.96", "O114": "H116 0.96, H113 0.96"}, "bader_charges_e": {"H113": 0.62, "O114": -1.24}, "homo_lumo_gap_eV": {"r²SCAN+rVV10": 7.19, "HSE06-D3(BJ)": 7.96}}]}, "structures": {"about": "Positions in Å of the reacting groups and the atoms that hold them, with the vacuum along +z. The minima and saddles are r²SCAN+rVV10's. The slab is periodic in its plane, so two bonded atoms may be printed a cell apart.", "the path's start": "O57 5.29 11.11 11.70; O78 3.73 13.09 12.40; Si81 5.08 12.29 12.78; O85 6.33 13.31 12.83; Br111 4.81 11.47 14.80; F112 5.13 7.47 16.31; H113 5.93 8.03 16.40; O114 7.13 8.90 16.40; H115 7.67 8.75 15.59; H116 7.73 8.77 17.14", "saddle 1": "O57 5.30 11.29 11.63; O78 3.69 13.05 12.36; Si81 5.05 12.37 12.85; O85 6.24 13.49 12.85; Br111 3.69 13.14 15.27; F112 5.62 11.39 14.05; H113 7.10 11.70 14.32; O114 8.05 12.03 14.48; H115 8.03 12.66 15.22; H116 8.35 12.55 13.63", "saddle 2": "O57 5.28 11.25 11.51; O78 3.70 13.13 12.39; Si81 5.07 12.38 12.62; O85 6.30 13.41 12.79; Br111 3.05 13.17 15.65; F112 5.20 11.57 14.02; H113 6.45 11.91 14.71; O114 7.36 12.25 15.04; H115 7.20 13.00 15.64; H116 7.83 12.60 14.24", "the path's end": "O57 5.33 11.22 11.58; O78 3.75 13.14 12.42; Si81 5.11 12.34 12.71; O85 6.31 13.43 12.84; Br111 2.83 13.22 16.04; F112 5.02 11.66 14.12; H113 5.36 14.61 14.21; O114 4.66 15.06 14.72; H115 3.91 14.22 15.29; H116 4.11 15.54 14.08"}, "notes_on_the_results": {"doubts": ["F112–H113 parted between the path's start and intermediate 1, where no saddle was located, so the saddles given are those of other parts of the step.", "Intermediate 1 lies 0.87 eV above the path's start. No path up to it was converged, so a higher saddle may lie there.", "Another proposed path, which might be lower, came to nothing in DFT. It reacted in another way first."]}, "run_times": ["search for the step's paths with the learned potential PET-MAD and D3(BJ) (116 atoms): 6,709 s on 16 vCPUs (Intel Xeon).", "starts for a second search with the learned potential PET-MAD and D3(BJ) (116 atoms): 356 s on 8 vCPUs (AMD EPYC).", "searches for saddles and their ends with a learned potential, and not DFT (116 atoms): 316 s on one shared H100.", "single points on a second search's paths with the learned potential PET-MAD and D3(BJ) (116 atoms): 347 s on 4 vCPUs (AMD EPYC).", "search for the lowest product with the learned potential PET-MAD and D3(BJ), 2 runs (113 to 116 atoms): 303 to 394 s each on 16 vCPUs (AMD EPYC, Intel Xeon).", "first guesses at the step's saddles with the learned potential PET-MAD and D3(BJ) (113 atoms): 294 s on 16 vCPUs (AMD EPYC).", "relaxations with a learned potential, and not DFT (111 atoms): 28 s on one shared H100.", "checks of the proposed structures with the learned potential PET-MAD and D3(BJ) (113 atoms): 44 s on 8 vCPUs (AMD EPYC).", "search for adsorbed complexes with the learned potential PET-MAD and D3(BJ), 2 runs (116 atoms): 934 to 1,098 s each on 16 vCPUs (AMD EPYC, Intel Xeon).", "single points of a molecule or a capped cluster in HSE06-D3(BJ), ωB97M-V, r²SCAN+rVV10, in a triple-zeta basis, in PySCF, 10 runs (2 to 13 atoms): 7 to 79 s each on 8 vCPUs (AMD EPYC, Intel Xeon).", "CCSD(T) of a molecule or a capped cluster in a triple-zeta basis, with MP2 in a quadruple-zeta one, in PySCF, 6 runs (2 to 8 atoms): 6 to 77 s each on 8 vCPUs (AMD EPYC, Intel Xeon).", "CCSD(T) of a molecule or a capped cluster in a triple-zeta basis, with MP2 in a quadruple-zeta one, in PySCF, 4 runs (13 atoms): 275 to 332 s each on 16 vCPUs (AMD EPYC, Intel Xeon)."]}